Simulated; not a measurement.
{"material": "amorphous Si₀.₉Ga₀.₁O₁.₆₇N₀.₁₉ on monolayer MoTe₂", "family": "amorphous insulators on monolayer channels", "design": {"channel": "MoTe2", "host": "Si", "guest": "Ga", "share": 0.1, "nitrogen": 0.1}, "what": "one periodic stack of amorphous Si₀.₉Ga₀.₁O₁.₆₇N₀.₁₉ and monolayer MoTe₂, with two interfaces", "formula": "Ga6Mo12H8N12O97Si51Te24", "method": "A stack is periodic, with one perfect trigonal prismatic sheet of 12 formula units between the two faces of a film of the insulator. The film was melted and quenched alone by the learned potential PET-MAD, with every mass set to 25 u, and four hydrogens on each face, which extra anions balance (two H₂O in an oxide). Restraints kept it within 21 Å, the anions apart, and each hydrogen on an anion near its face. That potential, with D3's dispersion, laid the sheet on the film and set the stack's height. Then r²SCAN+rVV10 relaxed its atoms for up to about eight steps at Γ, and r²SCAN at one other k-point lined up the sheet and the film's middle by the potentials at their atoms. The insulator's edges are medians over 6 cells of the glass alone, which PET-MAD quenched and r²SCAN relaxed. They are from PBE0 with 1/ε∞ of exact exchange, in one snapshot of PET-MAD's zero-point and 300 K vibrations. The sheet is cut from the 2H crystal, as r²SCAN+rVV10 relaxes that. Its edges are the free sheet's in HSE06, each moved as spin–orbit coupling moves r²SCAN's. The code is our DFT code, but for the crystal, the spin–orbit shifts and the glass's ε∞, which are VASP's.", "check_against_measurements": {"summary": "This method failed its check, against 20 barriers for holes by photoemission on MoS₂ and WS₂ of one or more layers. A change of insulator was 1.31 eV off (root mean square), where 0.5 was allowed and predicting no change gives 1.28. The values were 1.0 eV off, and the worst, one each of TiO₂ and ZnO, 2.5 eV. Three changes of channel on silica were 0.95 eV off, against 0.57. Six conduction edges by internal photoemission were from 0.4 eV too low to 1.4 eV too high. These figures are from before hydrogen was tethered to the anions in the melt. The channel's gap, which the barrier for electrons subtracts, is unchecked, as are the density, the permittivity and the bonds.", "properties": {}}, "caveats": ["The barriers rest on the dipoles of the film's faces, which the potential and the assumed amount of hydrogen set, and the standard errors leave that out. The potential feels no long-range field, and nothing keeps a film unpolarised. So a stack's barriers are for the film's middle, between faces whose own can differ by 2 eV. An insulator that is grown on a sheet may meet it quite differently, and its screening of the sheet's gap isn't included.", "A stack has a gap if r²SCAN gives it over 0.3 eV at its one k-point. The others are averaged in, and the mean is unsound if they are the majority.", "By our own rule, a cell is partly crystallised if its cations' strongest Bragg peak is over half a perfect crystal's. Glassy ones have 0.15 to 0.4 of it, and some lie between.", "The hybrid's gaps of these glasses can miss those of real films by about 2 eV either way. Silica's is 9.9 eV against a measured 8.9 (Afanas'ev and Stesmans, 2000).", "The quick quench leaves defects in some films, such as molecules of water, or silicon with under four anions."], "against_photoemission": "This very pair wasn't compared. In the check's SiO₂ on multilayer MoTe₂, the insulator's conduction edge over the channel's valence edge is 0.28 eV below one group's measured value. Nitrogen moves the valence edge, and this design may miss by another amount.", "this_stack": {"electron_barrier_ev": 2.277, "hole_barrier_ev": 4.516, "r2scan_gap_at_one_k_point_ev": 0.118}, "mean_of_all_stacks": {"electron_barrier_ev": 2.144, "hole_barrier_ev": 4.65, "percent_with_a_gap": 75.0}, "partly_crystallised": false, "strongest_bragg_peak_of_the_cations": 0.156, "closest_pair_across_without_hydrogen": {"atoms": "Te–Ga", "angstrom": 2.97}, "hydrogens_on_no_anion": 0, "oxygens_with_two_or_more_hydrogens": 1, "silicons_with_under_four_anions": 0, "quench_ps": 13.8, "structure_from_learned_potential": {"lattice_angstrom": [[12.271, 0.0, 0.0], [-6.135, 10.627, 0.0], [0.0, 0.0, 28.981]], "sites_fractional": [["Mo", 0.166, 0.6711, 0.0643], ["Te", 0.8341, 0.3371, 0.0008], ["Te", 0.8311, 0.3405, 0.1263], ["Mo", 0.3309, 0.0025, 0.0625], ["Te", 0.0022, 0.6719, 0.001], ["Te", 0.9965, 0.6694, 0.1257], ["Mo", 0.1669, 0.1722, 0.0633], ["Te", 0.8348, 0.8404, 0.0007], ["Te", 0.8346, 0.8404, 0.1256], ["Mo", 0.3356, 0.5051, 0.0642], ["Te", 0.0001, 0.1729, 0.0018], ["Te", 0.0003, 0.172, 0.1255], ["Mo", 0.4998, 0.8382, 0.064], ["Te", 0.1682, 0.5044, 0.0032], ["Te", 0.1675, 0.5044, 0.126], ["Mo", 0.4971, 0.335, 0.0617], ["Te", 0.1649, 0.0043, 0.0011], ["Te", 0.1656, 0.004, 0.1247], ["Mo", 0.6692, 0.6774, 0.0629], ["Te", 0.3323, 0.3385, 0.0008], ["Te", 0.3342, 0.3369, 0.1255], ["Mo", 0.8339, 0.0056, 0.0635], ["Te", 0.5002, 0.672, 0.0015], ["Te", 0.502, 0.673, 0.1258], ["Mo", 0.6675, 0.1725, 0.063], ["Te", 0.3325, 0.8355, 0.0015], ["Te", 0.3324, 0.8387, 0.1259], ["Mo", 0.8361, 0.5048, 0.0622], ["Te", 0.4989, 0.1684, 0.0005], ["Te", 0.4969, 0.1691, 0.1227], ["Mo", 0.9988, 0.8371, 0.0631], ["Te", 0.6684, 0.5077, 0.0016], ["Te", 0.6665, 0.5046, 0.1209], ["Mo", 0.9991, 0.3387, 0.0642], ["Te", 0.6663, 0.004, 0.0016], ["Te", 0.6675, 0.0061, 0.1253], ["O", 0.8379, 0.4391, 0.445], ["Si", 0.2555, 0.0701, 0.4959], ["O", 0.7316, 0.6701, 0.3152], ["O", 0.246, 0.4166, 0.7925], ["O", 0.0813, 0.6119, 0.2469], ["O", 0.2755, 0.8299, 0.2519], ["O", 0.4637, 0.2966, 0.5983], ["O", 0.8836, 0.7579, 0.8225], ["Si", 0.9208, 0.5097, 0.4913], ["O", 0.5271, 0.9186, 0.5933], ["O", 0.567, 0.3, 0.8188], ["O", 0.7084, 0.7311, 0.4078], ["O", 0.934, 0.4625, 0.5973], ["O", 0.2495, 0.0361, 0.721], ["Si", 0.5459, 0.4395, 0.7204], ["O", 0.8254, 0.4704, 0.2637], ["O", 0.6802, 0.8466, 0.8336], ["Si", 0.6667, 0.89, 0.2809], ["O", 0.3078, 0.7242, 0.5765], ["Si", 0.869, 0.9816, 0.3532], ["Si", 0.0569, 0.7979, 0.4575], ["Si", 0.0293, 0.8839, 0.3008], ["O", 0.9164, 0.5679, 0.8618], ["Si", 0.7194, 0.6946, 0.7114], ["Si", 0.0581, 0.4746, 0.6213], ["Si", 0.5773, 0.4275, 0.6162], ["O", 0.6944, 0.7986, 0.2498], ["O", 0.594, 0.5802, 0.7387], ["O", 0.0479, 0.4165, 0.7405], ["Si", 0.0621, 0.1445, 0.8087], ["O", 0.8923, 0.6566, 0.602], ["Si", 0.8331, 0.6086, 0.8284], ["Ga", 0.2974, 0.8718, 0.4502], ["O", 0.8622, 0.9704, 0.4088], ["O", 0.8507, 0.2771, 0.2895], ["O", 0.5495, 0.5356, 0.3826], ["O", 0.5091, 0.701, 0.6047], ["N", 0.3256, 0.8702, 0.6481], ["O", 0.447, 0.6382, 0.4393], ["O", 0.9024, 0.4753, 0.7039], ["O", 0.563, 0.3664, 0.9051], ["O", 0.0329, 0.4612, 0.9016], ["O", 0.296, 0.1093, 0.363], ["N", 0.0593, 0.7665, 0.3161], ["Si", 0.7711, 0.7249, 0.2614], ["O", 0.0824, 0.2803, 0.5198], ["Si", 0.2809, 0.3661, 0.8402], ["Si", 0.518, 0.2154, 0.2468], ["O", 0.1387, 0.6191, 0.6408], ["O", 0.7526, 0.0956, 0.8298], ["O", 0.6646, 0.4052, 0.7334], ["N", 0.3601, 0.1725, 0.4538], ["Si", 0.7961, 0.1367, 0.3091], ["O", 0.1822, 0.2149, 0.8455], ["O", 0.5837, 0.3357, 0.2164], ["O", 0.7834, 0.3778, 0.3538], ["O", 0.2067, 0.6959, 0.3322], ["Si", 0.3083, 0.0844, 0.3096], ["O", 0.2595, 0.6657, 0.8927], ["N", 0.3662, 0.1165, 0.5384], ["O", 0.3603, 0.8957, 0.7492], ["O", 0.7796, 0.8427, 0.4879], ["O", 0.7856, 0.5743, 0.3871], ["Ga", 0.5926, 0.4784, 0.5232], ["O", 0.1132, 0.1534, 0.5912], ["O", 0.923, 0.8277, 0.2606], ["O", 0.1315, 0.7854, 0.5827], ["Si", 0.4857, 0.9763, 0.6366], ["O", 0.3039, 0.7335, 0.459], ["O", 0.9943, 0.5648, 0.378], ["Si", 0.0038, 0.7931, 0.5851], ["Si", 0.6965, 0.6222, 0.3665], ["Si", 0.6368, 0.9512, 0.8273], ["O", 0.0211, 0.904, 0.7492], ["O", 0.103, 0.5016, 0.8255], ["O", 0.8172, 0.4928, 0.5313], ["O", 0.7736, 0.2651, 0.6688], ["O", 0.6094, 0.579, 0.4759], ["O", 0.7841, 0.8092, 0.7484], ["Si", 0.9043, 0.8661, 0.7845], ["O", 0.5199, 0.852, 0.2798], ["O", 0.531, 0.4422, 0.6667], ["O", 0.4487, 0.3093, 0.7461], ["Si", 0.5588, 0.6106, 0.4314], ["O", 0.4279, 0.406, 0.8419], ["O", 0.0267, 0.9081, 0.6184], ["O", 0.1252, 0.2373, 0.2553], ["O", 0.0129, 0.3662, 0.6593], ["O", 0.8562, 0.339, 0.8285], ["O", 0.4899, 0.1047, 0.6186], ["Si", 0.8517, 0.8809, 0.5377], ["Si", 0.8482, 0.4862, 0.3925], ["O", 0.7468, 0.8119, 0.5769], ["Si", 0.9162, 0.3452, 0.7027], ["Ga", 0.4785, 0.2595, 0.5025], ["N", 0.3446, 0.0819, 0.8758], ["O", 0.6826, 0.7178, 0.6604], ["Si", 0.2234, 0.7503, 0.613], ["O", 0.1354, 0.1487, 0.7618], ["O", 0.1364, 0.4556, 0.5802], ["O", 0.4241, 0.0328, 0.3161], ["O", 0.9721, 0.9417, 0.3382], ["O", 0.7458, 0.039, 0.2661], ["Si", 0.5083, 0.9838, 0.7425], ["Si", 0.6894, 0.1625, 0.7065], ["O", 0.2648, 0.0818, 0.6256], ["O", 0.6856, 0.5374, 0.8432], ["Ga", 0.4519, 0.9454, 0.264], ["Si", 0.3922, 0.1206, 0.406], ["Si", 0.1228, 0.0578, 0.6272], ["Si", 0.5644, 0.1445, 0.3395], ["Si", 0.0675, 0.1481, 0.5382], ["O", 0.1443, 0.1041, 0.5046], ["Si", 0.1226, 0.0408, 0.727], ["N", 0.0029, 0.2448, 0.8071], ["N", 0.1877, 0.913, 0.4825], ["O", 0.0133, 0.4558, 0.5039], ["O", 0.9995, 0.66, 0.4803], ["Si", 0.6373, 0.6937, 0.6058], ["Si", 0.0975, 0.7049, 0.363], ["Si", 0.1758, 0.5202, 0.8799], ["O", 0.9481, 0.9972, 0.8142], ["O", 0.3982, 0.9912, 0.4108], ["N", 0.8218, 0.2158, 0.7425], ["Si", 0.1035, 0.3928, 0.7854], ["O", 0.7275, 0.8904, 0.3319], ["N", 0.604, 0.5508, 0.5821], ["O", 0.6216, 0.2511, 0.2945], ["O", 0.6686, 0.1021, 0.3412], ["Si", 0.1519, 0.7217, 0.2839], ["O", 0.0837, 0.0764, 0.6784], ["Ga", 0.2831, 0.9213, 0.7011], ["Si", 0.3933, 0.1437, 0.5952], ["O", 0.5017, 0.0832, 0.2282], ["Si", 0.8512, 0.2163, 0.8], ["O", 0.5766, 0.932, 0.7765], ["O", 0.2473, 0.4405, 0.8805], ["N", 0.5689, 0.1494, 0.7469], ["O", 0.5343, 0.926, 0.8679], ["O", 0.9216, 0.0325, 0.5387], ["Ga", 0.7422, 0.4792, 0.2075], ["O", 0.948, 0.8217, 0.437], ["O", 0.8589, 0.5597, 0.7804], ["O", 0.2572, 0.5217, 0.5], ["N", 0.5755, 0.0088, 0.687], ["Si", 0.4574, 0.7747, 0.5736], ["Si", 0.8319, 0.8468, 0.4376], ["O", 0.8093, 0.6325, 0.7023], ["Si", 0.3665, 0.6592, 0.4813], ["O", 0.1728, 0.9964, 0.2864], ["O", 0.1338, 0.7894, 0.4093], ["O", 0.9512, 0.8273, 0.5379], ["Si", 0.9588, 0.4635, 0.8544], ["O", 0.7077, 0.4236, 0.6158], ["O", 0.7298, 0.6152, 0.2259], ["O", 0.5336, 0.2091, 0.3814], ["Si", 0.1223, 0.4286, 0.5255], ["Si", 0.8193, 0.5219, 0.728], ["O", 0.3919, 0.1963, 0.2737], ["Si", 0.7824, 0.3586, 0.2985], ["Si", 0.8378, 0.51, 0.5883], ["N", 0.2896, 0.9794, 0.8739], ["O", 0.8996, 0.1223, 0.3388], ["Si", 0.5575, 0.4026, 0.8523], ["Si", 0.5534, 0.269, 0.7645], ["O", 0.4729, 0.7459, 0.5196], ["H", 0.1563, 0.2311, 0.2255], ["H", 0.1421, 0.3228, 0.2566], ["H", 0.2615, 0.8135, 0.2184], ["H", 0.9898, 0.5578, 0.2504], ["H", 0.5048, 0.2831, 0.9163], ["H", 0.7069, 0.8413, 0.8644], ["H", 0.545, 0.9977, 0.8852], ["H", 0.3468, 0.7198, 0.8845]]}, "structure_after_r2scan": {"lattice_angstrom": [[12.271, 0.0, 0.0], [-6.135, 10.627, 0.0], [0.0, 0.0, 28.981]], "sites_fractional": [["Mo", 0.1486, 0.6861, 0.0602], ["Te", 0.8148, 0.3376, 0.9945], ["Te", 0.8158, 0.3394, 0.1256], ["Mo", 0.3273, 0.0017, 0.0593], ["Te", 0.9833, 0.67, 0.9946], ["Te", 0.9789, 0.6685, 0.1254], ["Mo", 0.1506, 0.1878, 0.0592], ["Te", 0.8175, 0.8387, 0.9945], ["Te", 0.8183, 0.8412, 0.1245], ["Mo", 0.3346, 0.5054, 0.0596], ["Te", 0.9844, 0.173, 0.9941], ["Te", 0.9835, 0.1721, 0.1239], ["Mo", 0.4672, 0.8225, 0.0603], ["Te", 0.1515, 0.5047, 0.0046], ["Te", 0.1502, 0.5031, 0.1166], ["Mo", 0.4663, 0.3227, 0.059], ["Te", 0.1476, 0.004, 0.0026], ["Te", 0.1476, 0.0041, 0.1161], ["Mo", 0.6504, 0.6915, 0.06], ["Te", 0.3172, 0.3385, 0.9942], ["Te", 0.3168, 0.3384, 0.1245], ["Mo", 0.8339, 0.0061, 0.0587], ["Te", 0.484, 0.6737, 0.995], ["Te", 0.4826, 0.6712, 0.1252], ["Mo", 0.6503, 0.1866, 0.0598], ["Te", 0.3151, 0.8368, 0.9954], ["Te", 0.3146, 0.8378, 0.1249], ["Mo", 0.8334, 0.5044, 0.0596], ["Te", 0.4819, 0.1683, 0.9958], ["Te", 0.4792, 0.1694, 0.1228], ["Mo", 0.9667, 0.8215, 0.0593], ["Te", 0.6517, 0.5091, 0.0041], ["Te", 0.6506, 0.5056, 0.115], ["Mo", 0.9663, 0.3214, 0.0591], ["Te", 0.6491, 0.0043, 0.0029], ["Te", 0.6521, 0.0051, 0.1163], ["O", 0.8522, 0.4412, 0.4445], ["Si", 0.2676, 0.0727, 0.4963], ["O", 0.7431, 0.6751, 0.3156], ["O", 0.2442, 0.4175, 0.7958], ["O", 0.0854, 0.6228, 0.2452], ["O", 0.2867, 0.8339, 0.2514], ["O", 0.4662, 0.2973, 0.5995], ["O", 0.8839, 0.7567, 0.8233], ["Si", 0.9312, 0.5109, 0.4914], ["O", 0.529, 0.923, 0.5942], ["O", 0.5608, 0.2986, 0.8194], ["O", 0.7208, 0.7349, 0.4079], ["O", 0.9363, 0.4636, 0.6008], ["O", 0.2498, 0.0337, 0.7241], ["Si", 0.5475, 0.4401, 0.7197], ["O", 0.8387, 0.482, 0.2679], ["O", 0.6715, 0.8469, 0.8374], ["Si", 0.6791, 0.8945, 0.2808], ["O", 0.3124, 0.7246, 0.5774], ["Si", 0.8799, 0.987, 0.3533], ["Si", 0.0673, 0.7985, 0.4577], ["Si", 0.039, 0.8893, 0.2997], ["O", 0.9103, 0.5643, 0.8636], ["Si", 0.7197, 0.6961, 0.7125], ["Si", 0.0608, 0.4746, 0.6228], ["Si", 0.5811, 0.4315, 0.6141], ["O", 0.7065, 0.8033, 0.2498], ["O", 0.594, 0.5796, 0.7391], ["O", 0.0474, 0.4178, 0.7434], ["Si", 0.0604, 0.1436, 0.8103], ["O", 0.8955, 0.6572, 0.6025], ["Si", 0.8304, 0.6069, 0.8294], ["Ga", 0.3091, 0.876, 0.4507], ["O", 0.8758, 0.9735, 0.4088], ["O", 0.8586, 0.281, 0.2893], ["O", 0.5609, 0.5402, 0.3832], ["O", 0.5159, 0.7091, 0.607], ["N", 0.3274, 0.8689, 0.6492], ["O", 0.4598, 0.6385, 0.4422], ["O", 0.9032, 0.4759, 0.7056], ["O", 0.5696, 0.3683, 0.9056], ["O", 0.0222, 0.453, 0.9041], ["O", 0.3039, 0.1109, 0.3599], ["N", 0.0725, 0.775, 0.3165], ["Si", 0.7796, 0.7254, 0.2609], ["O", 0.094, 0.2829, 0.5212], ["Si", 0.2772, 0.3648, 0.8434], ["Si", 0.5332, 0.2211, 0.2448], ["O", 0.1442, 0.6191, 0.6423], ["O", 0.7536, 0.0947, 0.8312], ["O", 0.6655, 0.4054, 0.7346], ["N", 0.3639, 0.1657, 0.4528], ["Si", 0.8052, 0.1408, 0.3087], ["O", 0.1787, 0.2135, 0.8476], ["O", 0.6023, 0.3408, 0.2148], ["O", 0.7894, 0.3738, 0.3555], ["O", 0.2135, 0.6966, 0.3308], ["Si", 0.3182, 0.0871, 0.3067], ["O", 0.2485, 0.661, 0.8951], ["N", 0.3736, 0.1099, 0.5391], ["O", 0.3583, 0.8963, 0.7493], ["O", 0.7895, 0.8468, 0.4878], ["O", 0.7959, 0.5761, 0.3864], ["Ga", 0.5242, 0.4613, 0.5221], ["O", 0.1177, 0.154, 0.5928], ["O", 0.9325, 0.828, 0.2598], ["O", 0.1339, 0.7824, 0.5834], ["Si", 0.4868, 0.9782, 0.6379], ["O", 0.3172, 0.7372, 0.4583], ["O", 0.0019, 0.5663, 0.3758], ["Si", 0.0076, 0.7931, 0.5859], ["Si", 0.7071, 0.6255, 0.3666], ["Si", 0.632, 0.954, 0.8301], ["O", 0.0194, 0.9039, 0.7503], ["O", 0.0978, 0.4983, 0.829], ["O", 0.8323, 0.495, 0.5314], ["O", 0.7757, 0.2649, 0.6699], ["O", 0.6285, 0.5789, 0.4761], ["O", 0.7821, 0.809, 0.7506], ["Si", 0.9035, 0.8658, 0.786], ["O", 0.5323, 0.8573, 0.2791], ["O", 0.5383, 0.4435, 0.6664], ["O", 0.4489, 0.3107, 0.7458], ["Si", 0.5716, 0.61, 0.4334], ["O", 0.4239, 0.4042, 0.8455], ["O", 0.0331, 0.9079, 0.6201], ["O", 0.0955, 0.185, 0.26], ["O", 0.0167, 0.3674, 0.6618], ["O", 0.8523, 0.337, 0.8295], ["O", 0.4932, 0.1076, 0.6214], ["Si", 0.8571, 0.8827, 0.5383], ["Si", 0.8572, 0.4869, 0.3924], ["O", 0.7527, 0.8169, 0.5779], ["Si", 0.9174, 0.3462, 0.7041], ["Ga", 0.5143, 0.2504, 0.4992], ["N", 0.328, 0.0676, 0.876], ["O", 0.6882, 0.7247, 0.6619], ["Si", 0.227, 0.7494, 0.6136], ["O", 0.1339, 0.148, 0.7634], ["O", 0.1391, 0.4548, 0.5819], ["O", 0.433, 0.0352, 0.3143], ["O", 0.9834, 0.9485, 0.3369], ["O", 0.7594, 0.0431, 0.2657], ["Si", 0.5057, 0.985, 0.7438], ["Si", 0.6896, 0.163, 0.7074], ["O", 0.2708, 0.0837, 0.6265], ["O", 0.6816, 0.5374, 0.8423], ["Ga", 0.4646, 0.9499, 0.2632], ["Si", 0.3958, 0.1185, 0.4045], ["Si", 0.129, 0.0586, 0.6283], ["Si", 0.5721, 0.1472, 0.3385], ["Si", 0.0768, 0.1491, 0.539], ["O", 0.1539, 0.1043, 0.5067], ["Si", 0.1234, 0.0408, 0.7286], ["N", 0.0012, 0.244, 0.8086], ["N", 0.1965, 0.9135, 0.4826], ["O", 0.024, 0.4566, 0.5041], ["O", 0.0114, 0.6609, 0.4802], ["Si", 0.642, 0.6963, 0.6066], ["Si", 0.1062, 0.7072, 0.3625], ["Si", 0.1674, 0.5141, 0.8848], ["O", 0.9465, 0.9963, 0.8158], ["O", 0.4005, 0.9872, 0.4073], ["N", 0.8215, 0.2173, 0.7438], ["Si", 0.102, 0.3935, 0.7883], ["O", 0.7385, 0.8953, 0.3321], ["N", 0.6053, 0.5562, 0.5832], ["O", 0.6308, 0.2556, 0.2945], ["O", 0.6749, 0.1028, 0.3396], ["Si", 0.1604, 0.7277, 0.2832], ["O", 0.0887, 0.0776, 0.6795], ["Ga", 0.2757, 0.915, 0.7013], ["Si", 0.3988, 0.1454, 0.5945], ["O", 0.5188, 0.0877, 0.2278], ["Si", 0.8495, 0.2154, 0.8013], ["O", 0.5725, 0.9343, 0.7793], ["O", 0.2411, 0.4368, 0.8839], ["N", 0.5703, 0.1517, 0.7479], ["O", 0.5285, 0.9397, 0.8686], ["O", 0.9299, 0.0351, 0.5391], ["Ga", 0.7657, 0.4906, 0.2032], ["O", 0.9572, 0.8211, 0.4372], ["O", 0.8583, 0.5571, 0.782], ["O", 0.2669, 0.527, 0.5024], ["N", 0.5751, 0.0103, 0.6889], ["Si", 0.4629, 0.7787, 0.5748], ["Si", 0.8431, 0.8492, 0.4378], ["O", 0.8107, 0.6344, 0.7046], ["Si", 0.3773, 0.6626, 0.4823], ["O", 0.1823, 0.9985, 0.2833], ["O", 0.1426, 0.7884, 0.4093], ["O", 0.9574, 0.8295, 0.5389], ["Si", 0.9526, 0.4599, 0.8565], ["O", 0.7107, 0.4256, 0.6148], ["O", 0.7338, 0.6147, 0.226], ["O", 0.5385, 0.2083, 0.3804], ["Si", 0.1316, 0.4306, 0.5268], ["Si", 0.8196, 0.5222, 0.7293], ["O", 0.403, 0.1972, 0.2704], ["Si", 0.7926, 0.3648, 0.2996], ["Si", 0.8409, 0.5105, 0.5875], ["N", 0.255, 0.9708, 0.8688], ["O", 0.9074, 0.1274, 0.3399], ["Si", 0.5555, 0.4022, 0.8535], ["Si", 0.5512, 0.2691, 0.7652], ["O", 0.4814, 0.7515, 0.5211], ["H", 0.1207, 0.1727, 0.2298], ["H", 0.112, 0.2703, 0.2591], ["H", 0.2711, 0.822, 0.2178], ["H", 0.9943, 0.5664, 0.251], ["H", 0.519, 0.2846, 0.918], ["H", 0.6844, 0.829, 0.8686], ["H", 0.5587, 0.9789, 0.8984], ["H", 0.3359, 0.7156, 0.8874]]}, "definitions": "The barrier for holes is the channel's valence edge less the insulator's, and that for electrons is the insulator's conduction edge less the channel's. By our own rule, the glass's valence edge passes over one filled level for every 20 anions, which in oxides usually puts it 0.2 to 0.7 eV under the highest, and with nitrogen can put it further. Its conduction edge passes over up to as many empty levels that are spread over fewer than ten atoms.", "run_times": ["r²SCAN and HSE06 on the channel in our DFT code, 2 runs (3 to 12 atoms): 17 to 235 s each on 16 vCPUs (AMD EPYC, Intel Xeon).", "melt, quench and vibrations of the glass with PET-MAD, 6 runs (117 atoms): 2,548 to 3,934 s each on 4 vCPUs (AMD EPYC).", "r²SCAN relaxation of the glass in our DFT code, 6 runs (117 atoms): 154 to 211 s each on 16 vCPUs (AMD EPYC).", "levels of the glass in our DFT code, once with HSE06 and twice with dielectric-dependent PBE0, 6 runs (117 atoms): 202 to 371 s each on 16 vCPUs (AMD EPYC).", "melt and quench of the film with PET-MAD, 16 runs (174 atoms): 1,606 to 3,369 s each on 4 vCPUs (AMD EPYC, Intel Xeon).", "relaxation of the sheet on the film with PET-MAD and D3, 16 runs (210 atoms): 471 to 1,171 s each on 4 vCPUs (AMD EPYC, Intel Xeon).", "r²SCAN+rVV10 relaxation of the stack in our DFT code, 16 runs (210 atoms): 83 to 332 s each on 16 vCPUs (AMD EPYC)."]}